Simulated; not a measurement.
{"formula": "Sr2Ge2Sb", "space_group": "P4/mbm", "property": "orbital make-up of the electronic states", "method": {"name": "r²SCAN+rVV10, with Löwdin's projections of the states", "program": "our DFT code", "known_error": "In our tests on 61 crystals, our DFT code and VASP agreed within 0.05 eV on a centre and 1 point on a share nine times in ten, but another choice of orbitals often changes a share by 10 to 60% of itself, and typically moves a centre by 0.1 eV, or by 0.3 for an early metal's d and 0.7 for a metal's p."}, "notes": ["Our DFT code projects the states on free atoms' orbitals, made orthogonal by Löwdin's method, and our own script averages over energy, so counts and shares are approximate.", "A shell's centre is the mean energy of the middle 80% of its filled states, over all its element's atoms, and its marks are the means around their 10% and 90% points. Its count includes its share of the bonds, so a formally empty shell has one too.", "Energies are from the Fermi level, and states are counted down to −17 eV. A shell may have gaps between its marks, so its centre is a mean and needn't be a level. Weight in a distant band can pull a mark far out, and the centre too.", "Densities of states are of both spins, and are converged to about 5%, except beside narrow peaks and in dips. Those at the Fermi level are averaged over about 0.1 eV, so beside a steep edge they take in its tail.", "The rest of the states lies in shells that aren't named, such as most elements' outer s, or in no orbital, as between the atoms. Most metals' empty p shells aren't projected on, so their neighbours' counts and shares take in part of that weight.", "The empty d shell of Sr is projected on for the shares, and not for the counts.", "The d shell of Sr is wide enough to take in part of the neighbours' states, so its weight at the Fermi level can be too high.", "These states are calculated without spin–orbit coupling, which would split Sb 5p."], "values": {"filled_shells": {"Ge 4s": {"electrons_per_atom": 1.6, "centre_eV": -8.09, "lower_mark_eV": -10.3, "upper_mark_eV": -4.0}, "Ge 4p": {"electrons_per_atom": 3.3, "centre_eV": -2.11, "lower_mark_eV": -6.0, "upper_mark_eV": -0.6}, "Sb 5s": {"electrons_per_atom": 1.8, "centre_eV": -9.13, "lower_mark_eV": -10.5, "upper_mark_eV": -4.0}, "Sb 5p": {"electrons_per_atom": 3.7, "centre_eV": -2.63, "lower_mark_eV": -5.3, "upper_mark_eV": -1.0}}, "states_at_the_fermi_level_per_eV_per_atom": 0.25, "mean_states_per_eV_per_atom_in_ranges_from_the_fermi_level": {"−1.5 to 0 eV": 0.5, "−0.3 to 0 eV": 0.3, "0 to 0.3 eV": 0.27, "0 to 1.5 eV": 0.4}, "shares_at_the_fermi_level_percent": {"Ge 4p": 44, "Sr 4d": 26, "Sb 5p": 18, "Ge 4s": 5, "Sb 5s": 4, "the rest": 3}, "states_at_the_fermi_level_per_eV_per_atom_of_its_element": {"Sr 4d": 0.16, "Ge 4s": 0.031, "Ge 4p": 0.28, "Sb 5s": 0.048, "Sb 5p": 0.22}}, "structure": {"cell": {"a": 7.734, "c": 4.617}, "sites": [["Sr", "4g", 0.1806, 0.6806, 0], ["Ge", "4h", 0.3854, 0.8854, 0.5], ["Sb", "2b", 0, 0, 0.5]], "relaxed_in": "r²SCAN+rVV10", "starting_structure": "a calculated one from the Alexandria database"}, "ground_state": {"method": "r²SCAN+rVV10", "program": "our DFT code", "energy_above_hull_meV_per_atom": 127, "magnetic_order": "none"}, "notes_on_the_results": {"notes": ["Within 1.5 eV of the Fermi level the density of states, per eV and atom and averaged over about 0.1 eV, is highest (0.87) at −0.90 eV. It stays above half of that from −1.18 to −0.48 eV. Within 1.5 eV of the Fermi level it is lowest (0.25) at the Fermi level."]}, "run_times": {"this_property": ["Our DFT code, r²SCAN+rVV10 single point with density of states, 2 runs (10 atoms, 200 k-points, 1,134-point k-mesh for the density of states): 15 to 18 s each on 16 vCPUs (AMD EPYC).", "Of these, the runs added for the analysis of the shells (methods run: r²SCAN+rVV10) used 4.8 vCPU-minutes.", "Of these, the runs added for the analysis of the Fermi level (methods run: r²SCAN+rVV10) used 4.0 vCPU-minutes.", "A calculation may also rest on runs that weren't added for it."]}}